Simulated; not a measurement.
{"formula": "BaMg2Al2N4", "space_group": "Cm", "property": "spin–orbit splittings at the band edges", "method": {"name": "r²SCAN with spin–orbit coupling", "program": "dft", "known_error": "In our tests on 11 semiconductors with no atom heavier than tellurium, r²SCAN's split-off energies were typically 5% under the measured ones (in Carrier and Wei, arXiv:cond-mat/0403409), while its gaps are usually too narrow, and its spin splittings have had only one test against measurement (Sakano et al., arXiv:1205.3005)."}, "notes": ["The bands, and so the gap, were made self-consistent with spin–orbit coupling, with no atom moved.", "Coordinates of k are in the reciprocal axes of the conventional cell.", "The remaining notes are on the crystal's structure and ground state.", "The gap in r²SCAN is typically 20 to 30% too narrow, by our tests."], "caution": "The crystal's structure or ground state is in some doubt; see the notes after the results.", "values": {"r²SCAN_gap_without_the_coupling_eV": 2.65, "r²SCAN_gap_with_the_coupling_eV": 2.66, "valence_top_at": "near k = (0.02, 0.19, 0)", "conduction_bottom_at": "zone-boundary point k = (1, 0, 0)", "valence_spin_splitting_meV": 5, "conduction_spin_splitting_meV": 0, "conduction_spin_splitting_coefficient_α_eV_Å": "under 0.05"}, "structure": {"cell": {"a": 11.581, "b": 3.387, "c": 8.254, "beta": 134.47}, "sites": [["Ba", "2a", 0, 0, 0], ["Mg", "2a", 0.1838, 0, 0.8214], ["Mg", "2a", 0.3785, 0, 0.5513], ["Al", "2a", 0.6459, 0, 0.4567], ["Al", "2a", 0.8155, 0, 0.1887], ["N", "2a", 0.2256, 0, 0.6176], ["N", "2a", 0.4151, 0, 0.2161], ["N", "2a", 0.6161, 0, 0.8714], ["N", "2a", 0.7601, 0, 0.357]], "relaxed_in": "r²SCAN", "starting_structure": "a calculated one, made by putting other elements into a structure from the Materials Project or the Crystallography Open Database and relaxing it with the learned potential PET-OMat"}, "ground_state": {"method": "r²SCAN", "program": "dft", "energy_above_hull_meV_per_atom": 6, "magnetic_order": "none"}, "notes_on_the_results": {"notes": ["Without the coupling, neither edge is a threefold level that lies clear of the other bands, so no split-off energy is given.", "Spins at the valence edge: the band's two branches lie 4.6 meV apart. The edge is a valley away from the k-points at which time reversal makes them meet, so it has no linear coefficient. Of such points the band comes nearest to the edge at Γ, 96 meV lower, near which its branches part by 2αk, with α of 0.06 eV Å roughly along [2 0 3] and next to nothing across it.", "Spins at the conduction edge: the band's two branches lie within 1 meV of each other. Near the zone-boundary point k = (1, 0, 0) they have no splitting that is linear in k, or one with a coefficient under 0.05 eV Å.", "The remaining notes are on the crystal's structure and ground state.", "The crystal lies 6 meV per atom above another structure of this formula, one from our own calculations in space group P4/m."]}, "run_times": {"this_property": ["r²SCAN+SOC single point with band energies (9 atoms, 81 k-points, with a search for the band edges over many further k-points): 15 s on 16 vCPUs (AMD EPYC)."]}}